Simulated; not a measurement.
{"formula": "SmCoO3", "space_group": "Pnma", "property": "surface energy and band edges", "of": {"face": "(1 0 0)", "termination": "2 O, with Sm at 0.85 Å beneath it as cut"}, "method": {"name": "r²SCAN+U (U = 2.3 eV on Co) on a slab, with HSE06 for the band edges that are marked so", "program": "our DFT code", "known_error": "In our tests on ten faces, ionisation energies were on average 0.4 eV off in HSE06 and 0.8 in r²SCAN, and up to 1.1 and 1.7 too low (MgO), and seven faces' affinities 0.3 and 0.4 eV off on average, and up to 0.9 and 1.2; the surface energy is untested. No slab in those tests had a U."}, "notes": ["The slab has no spin, so any moment that Co would take up at the face is left out.", "The band edges are the crystal's own, and leave out the face's states in the gap.", "The cut breaks 15.2 Sm–O (2.38 to 2.50 Å) and 10.1 Co–O (1.93 Å) bonds per nm², for the two new faces together.", "With a U, the d or f electrons at a face may have several states, and no other was sought.", "The band edges leave out the 4f levels of Sm, which may really lie in the gap and set the ionisation energy or the affinity.", "The slab is bare and stoichiometric. A learned potential (PET-OMat) chose its cut and starting positions, from which r²SCAN+U relaxed it, with its middle held. A reconstruction may have been missed.", "The remaining notes are on the crystal's structure and ground state.", "Sm is calculated as trivalent, with its 4f electrons held in the core, so their moment and levels are left out. Its PAW file is pslibrary's, regenerated with an added f projector that was set by agreement with VASP.", "Sm's empty 4f level may really lie below the conduction band, and narrow the gap.", "In a compound of low-spin Fe, Co or Ni without moments, the gap in r²SCAN+U can be too wide as well as too narrow."], "caution": "Some of these results are doubtful; see the notes after them.", "values": {"surface_energy_J_per_m2": 1.78, "ionisation_energy_eV": 6.61, "electron_affinity_eV": 4.82, "ionisation_energy_hse06_eV": 7.39, "electron_affinity_hse06_eV": 4.37, "gap_at_face_eV": 1.3, "filled_surface_states_above_valence_top_eV": 0.49, "tensile_surface_stress_averaged_over_directions_N_per_m": 0.4, "outer_atoms_move_out_from_slab_middle_A": {"O": -0.17}}, "structure": {"cell": {"a": 5.359, "b": 7.49, "c": 5.271}, "sites": [["Sm", "4c", 0.0505, 0.25, 0.4888], ["Co", "4a", 0, 0, 0], ["O", "4c", 0.4858, 0.25, 0.5797], ["O", "8d", 0.2094, 0.5421, 0.7082]], "relaxed_in": "r²SCAN+U (U = 2.3 eV on Co)", "starting_structure": "a measured one from the Crystallography Open Database", "slab": {"atoms": 60, "thickness_A": 16.1, "surface_cell": {"a": 5.27, "b": 7.49, "gamma": 90.0}}}, "ground_state": {"method": "r²SCAN+U", "program": "our DFT code", "energy_above_hull_meV_per_atom": 0, "magnetic_order_without_4f_moments": "none"}, "notes_on_the_results": {"notes": ["The band edges in HSE06 rest on its gap for the crystal, of 3.03 eV. If this gap lies between the filled and the empty d levels of Co, HSE06 may overstate it, since in pyrite it sets such levels over 1 eV farther apart than GW does (Zhang and Jiang, 2021, Front. Chem. 9, 747972)."]}, "run_times": {"this_property": ["The learned potential PET-OMat, first guess at the structure, which DFT may not use (20 atoms): 10 s on 4 vCPUs (AMD EPYC).", "The learned potential PET-OMat, screening and relaxations of candidate slabs, 3 runs (at most 128 atoms): from 1.9 min (1 face) to 7.1 min (12 faces) on 16 vCPUs, summing to 11 min.", "Our DFT code, r²SCAN+U relaxation in a fixed cell, 6 runs (cell with vacuum): from 35 s to 1.9 min (both of those: 60 atoms, 12 k-points, 5 steps) on 16 vCPUs, summing to 6.7 min.", "Our DFT code, r²SCAN+U single point, 12 runs: from 19 s (80 atoms, 6 k-points, cell with vacuum) to 11 min (120 atoms, 66 k-points, cell with vacuum) on 16 vCPUs, summing to 23 min.", "Our DFT code, r²SCAN+U single point, 7 runs: from 8 s (20 atoms, 60 k-points) to 60 s (40 atoms, 9 k-points, cell with vacuum) on 4 vCPUs, summing to 3.1 min.", "Our DFT code, r²SCAN+U single point with band energies, 3 runs (cell with vacuum): from 84 s (60 atoms, 16 k-points, bands at 28 k-points) to 3.5 min (120 atoms, 6 k-points, bands at 17 k-points) on 16 vCPUs (Intel Xeon), summing to 6.5 min.", "Our DFT code, r²SCAN+U single point with band energies, 2 runs (20 atoms, bands at 1 k-point): 10 s (54 k-points) and 10 s (32 k-points) on 4 vCPUs (AMD EPYC).", "Our DFT code, HSE06 single point with band energies (20 atoms, 54 k-points, bands at 4 k-points): 3.6 min on 16 vCPUs (Intel Xeon).", "Our DFT code, HSE06 single point (80 atoms, 4 k-points, cell with vacuum): 28 min on 32 vCPUs (AMD EPYC).", "Our DFT code, HSE06 single point, 2 runs (40 atoms, cell with vacuum): 6.6 min (6 k-points) and 8.3 min (9 k-points) on 16 vCPUs (AMD EPYC).", "Together these used 33 vCPU-hours.", "These runs were for 5 cuts of its faces together."]}}